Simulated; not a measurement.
{"series": "Permittivity and gap: perovskite BaTiO₃ with 2 K for Ba and 2 M for Ti in 8 formula units, with its cations in a quasi-random order, stress-free", "what_changes": "M", "about": "These values are gathered from the members' own records, and the series may have further members that aren't given here. A pair of members is compared in the methods that have both. The methods disagree on it if two put it in opposite orders, each by more than any stated margin, and it's otherwise too close to tell if one is within that margin. Signs are counted likewise. A percentage is null where the mean size is within the margin. Agreement between methods doesn't show that they're right.", "quantities": [{"quantity": "1000 over the mean static permittivity", "methods_and_checks": ["DFT in VASP at 0 K, in small ordered cells, from structures that the learned potential PET-MAD proposed. Each functional has its own relaxations. A ferroelectric cell's permittivity is that of one frozen domain. So a dopant or strain that makes it more polar can lower it here, and yet raise it at room temperature, by bringing the Curie point nearer. No such permittivity has a check against measurements. Of the checks against measurements that bear on such cells, r²SCAN+rVV10 passed 2 and missed 3, as the members' records say. It missed the check of changes with doping and alloying. A doped cell is one arrangement in one shape of cell, either of which can decide the sign of a change."], "members": [{"member": "Nb", "note": "As the cell repeats, its added K and Nb atoms form endless rows of sites under 4 Å apart. By formal charges, its ions' shifts give a polarisation in µC/cm² of 19.8 in r²SCAN+rVV10, 19.7 in PBEsol and 16.1 in the LDA. Its own record lists a doubt.", "r²SCAN+rVV10": 9.2, "PBEsol": 9.8, "LDA": 11.6}, {"member": "Ta", "note": "As the cell repeats, its added K and Ta atoms form endless rows of sites under 4 Å apart. By formal charges, its ions' shifts give a polarisation in µC/cm² of 18.5 in r²SCAN+rVV10, 18.6 in PBEsol and 15.8 in the LDA. Its own record lists a doubt.", "r²SCAN+rVV10": 16.7, "PBEsol": 15.9, "LDA": 15.5}], "agreement": {"margin": 0.4, "all methods": {"on_each_member's_sign": {"agree": 2, "disagree": 0}, "on_each_pair's_order": {"agree": 1, "disagree": 0}}, "PBEsol against r²SCAN+rVV10": {"on_each_member's_sign": {"agree": 2, "disagree": 0}, "on_each_pair's_order": {"agree": 1, "disagree": 0}, "mean_difference": -0.1, "mean_absolute_difference_as_percent_of_the_mean_size": 5.4, "mean_absolute_difference_in_changes_between_members_as_percent_of_their_mean_size": 18.7}, "LDA against r²SCAN+rVV10": {"on_each_member's_sign": {"agree": 2, "disagree": 0}, "on_each_pair's_order": {"agree": 1, "disagree": 0}, "mean_difference": 0.6, "mean_absolute_difference_as_percent_of_the_mean_size": 13.9, "mean_absolute_difference_in_changes_between_members_as_percent_of_their_mean_size": 48.0}}}, {"quantity": "the permittivity between fields of ±1 MV/cm along the most polarisable axis", "methods_and_checks": ["DFT in VASP at 0 K, in small ordered cells, from structures that the learned potential PET-MAD proposed. Each functional has its own relaxations. Of the checks against measurements that bear on such cells, r²SCAN+rVV10 passed none and missed 1, as the members' records say. A doped cell is one arrangement in one shape of cell, either of which can decide the sign of a change."], "members": [{"member": "Nb", "note": "As the cell repeats, its added K and Nb atoms form endless rows of sites under 4 Å apart. The field switches it in the LDA. Its own record lists a doubt.", "r²SCAN+rVV10": 106.0, "PBEsol": 109.0, "LDA": 196.0}, {"member": "Ta", "note": "As the cell repeats, its added K and Ta atoms form endless rows of sites under 4 Å apart. The field switches it in the LDA. Its own record lists a doubt.", "r²SCAN+rVV10": 70.4, "PBEsol": 74.4, "LDA": 179.0}], "agreement": {"margin": 3.2, "all methods": {"on_each_member's_sign": {"agree": 2, "disagree": 0}, "on_each_pair's_order": {"agree": 1, "disagree": 0}}, "PBEsol against r²SCAN+rVV10": {"on_each_member's_sign": {"agree": 2, "disagree": 0}, "on_each_pair's_order": {"agree": 1, "disagree": 0}, "mean_difference": 3.5, "mean_absolute_difference_as_percent_of_the_mean_size": 4.0, "mean_absolute_difference_in_changes_between_members_as_percent_of_their_mean_size": 2.8}, "LDA against r²SCAN+rVV10": {"on_each_member's_sign": {"agree": 2, "disagree": 0}, "on_each_pair's_order": {"agree": 1, "disagree": 0}, "mean_difference": 99.3, "mean_absolute_difference_as_percent_of_the_mean_size": 112.6, "mean_absolute_difference_in_changes_between_members_as_percent_of_their_mean_size": 52.2}}}, {"quantity": "the gap, in eV", "methods_and_checks": ["DFT in VASP at 0 K, in small ordered cells, from structures that the learned potential PET-MAD proposed. Each functional has its own relaxations, but for the hybrids and any G₀W₀, which are on the r²SCAN+rVV10 structures. Of the checks against measurements that bear on such cells, HSE06 passed 1 and missed none, as the members' records say. A doped cell is one arrangement in one shape of cell, either of which can decide the sign of a change."], "members": [{"member": "Nb", "note": "As the cell repeats, its added K and Nb atoms form endless rows of sites under 4 Å apart. Its own record lists a doubt.", "r²SCAN+rVV10": 2.42, "PBEsol": 2.03, "LDA": 1.86, "HSE06": 3.44, "dielectric-dependent hybrid": 3.51}, {"member": "Ta", "note": "As the cell repeats, its added K and Ta atoms form endless rows of sites under 4 Å apart. Its own record lists a doubt.", "r²SCAN+rVV10": 2.6, "PBEsol": 2.2, "LDA": 2.07, "HSE06": 3.66, "dielectric-dependent hybrid": 3.76}], "agreement": {"margin": 0.02, "all methods": {"on_each_member's_sign": {"agree": 2, "disagree": 0}, "on_each_pair's_order": {"agree": 1, "disagree": 0}}, "PBEsol against r²SCAN+rVV10": {"on_each_member's_sign": {"agree": 2, "disagree": 0}, "on_each_pair's_order": {"agree": 1, "disagree": 0}, "mean_difference": -0.395, "mean_absolute_difference_as_percent_of_the_mean_size": 15.7, "mean_absolute_difference_in_changes_between_members_as_percent_of_their_mean_size": 5.6}, "LDA against r²SCAN+rVV10": {"on_each_member's_sign": {"agree": 2, "disagree": 0}, "on_each_pair's_order": {"agree": 1, "disagree": 0}, "mean_difference": -0.545, "mean_absolute_difference_as_percent_of_the_mean_size": 21.7, "mean_absolute_difference_in_changes_between_members_as_percent_of_their_mean_size": 16.7}, "HSE06 against r²SCAN+rVV10": {"on_each_member's_sign": {"agree": 2, "disagree": 0}, "on_each_pair's_order": {"agree": 1, "disagree": 0}, "mean_difference": 1.04, "mean_absolute_difference_as_percent_of_the_mean_size": 41.4, "mean_absolute_difference_in_changes_between_members_as_percent_of_their_mean_size": 22.2}, "dielectric-dependent hybrid against r²SCAN+rVV10": {"on_each_member's_sign": {"agree": 2, "disagree": 0}, "on_each_pair's_order": {"agree": 1, "disagree": 0}, "mean_difference": 1.12, "mean_absolute_difference_as_percent_of_the_mean_size": 44.8, "mean_absolute_difference_in_changes_between_members_as_percent_of_their_mean_size": 38.9}}}]}